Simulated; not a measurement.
{"property": "adsorption energy", "adsorbate": "SiMe3Cl", "adsorbate_name": "chlorotrimethylsilane", "adsorbate_formula": "C3H9ClSi", "surface": "a free sheet of graphene", "series": ["Adsorption of trimethylsilyl compounds, Me3SiX, on a free sheet of graphene, changing the group X", "Adsorption of the methylchlorosilanes on a free sheet of graphene, changing the number of Cl", "Adsorption of SiMe3Cl on layered materials, changing the material"], "definition": "The energy of the slab with one adsorbate, less those of the relaxed clean slab and the free adsorbate, so that a negative one means binding. It has no zero-point, thermal or spin–orbit term.", "method": "Plane-wave PAW DFT, with a dipole correction and Gaussian smearing of 0.2 eV, extrapolated to none. r²SCAN+rVV10 relaxed the slabs at a cutoff of 570 eV with a shifted 3×3 mesh. rev-vdW-DF2 and RPBE-D3 are self-consistent single points on those structures, at 510 eV. D3 is the dftd3 library's, with zero damping for RPBE. The free adsorbate is in a box, at Γ with 0.01 eV of smearing, relaxed from a conformer that the learned potential OrbMol chose. The DFT code's cutoffs are the middle of a smooth edge, and its single points have its search for lower electronic states. The slab's runs have no spin.", "slab": "The sheet has the bulk crystal's lattice, and one atom is held so that it can't drift. Its cell has 50 C, and one adsorbate on one side, which is 0.77 per nm².", "search": "The learned potential PET-MAD with D3 and another learned potential proposed poses from 240 starts and 48 further moves. DFT took a few steps in 10 trials, and went on to relax 4. The search was for the whole molecule, and didn't look for its reactions, whose products may lie much lower. Starts were put in contact, so a barrier may lie between the gas and a structure here.", "known_errors": "Against 9 measured energies of hydrocarbons, N₂ and CO on graphite or graphene, r²SCAN+rVV10 passed our check. It missed them by 0.01 eV on average (3% of their mean), and changes between like cases by 0.02 eV (7%). The other methods' errors in the energies were 6% in rev-vdW-DF2 and 6% in RPBE-D3. None of those adsorbates had Cl or Si, so this case counts as unchecked. In 76 adsorptions of molecules on silicon and, less often, its oxide and nitride, mostly weak ones, the mean differences from our values corrected to CCSD(T) were 8% (0.05 eV) for r²SCAN+rVV10, 10% for rev-vdW-DF2, 12% for ωB97M-V, 15% for RPBE-D3 and 17% for HSE06-D3. In 70 random cases, two searches that were at least as thorough as this one differed by over 0.05 eV in five (by up to 1.2 eV, or about 50%), and in a sixth only one of them found a minimum with the molecule whole. So a lower structure is missed in a few per cent or more. In 25 cases, 1.3 to 2 times the area moved the energy by 0.02 eV on average (1%), and 0.19 at most. In 27 cases on nine crystalline faces, a slab half as thick again moved it by 0.01 eV on average (1%) and 0.08 at most, but on rutile TiO₂(110) the thickness moved it by up to 0.3 eV (12%).", "adsorption_energy_eV": {"r²SCAN+rVV10": -0.36, "rev-vdW-DF2": -0.36, "RPBE-D3": -0.37}, "agreement": "The 3 functionals agree on the sign. They span 0.01 eV, or 3% of r²SCAN+rVV10's value.", "in_r²SCAN+rVV10": {"geometry": {"about": "A bond here is a distance within 0.4 Å of the sum of two covalent radii, or 0.3 Å with H.", "binding": "No atom of it is within bonding distance of the surface, and it has no ordinary hydrogen bond.", "pair_that_comes_nearest_to_a_bond_ang": {"adsorbate H to surface C": 2.73}, "height_of_its_lowest_Cl_over_the_outermost_C_ang": 3.39, "largest_move_in_the_slab_but_for_H_ang": {"C": 0.01}, "shortest_distance_to_its_periodic_images_ang": 7.41}, "parts_of_the_energy_eV": {"straining_the_slab": 0.0, "straining_the_adsorbate": 0.0, "joining_the_two_in_those_shapes": -0.36}, "rVV10's_term_within_the_whole_eV": -0.25, "bader_charges_e": {"net_on_the_adsorbate's_atoms": 0.0}, "dipole_of_the_free_adsorbate_debye": 2.26, "work_function_clean_and_covered_eV": [4.27, 4.05], "other_relaxed_structures": [{"binding": "No atom of it is within bonding distance of the surface, and it has no ordinary hydrogen bond.", "energy_from_the_same_zero_eV": -0.32}], "structure": {"about": "In Å, from the slab's nearest atom, with z along the outward normal.", "cell_ang": [[12.274, 0.0, 0.0], [-6.137, 10.629, 0.0], [0.0, 0.0, 21.0]], "adsorbate": ["Si -0.01 2.77 4.23", "C 1.46 3.74 3.65", "H 2.38 3.33 4.07", "H 1.54 3.70 2.56", "H 1.38 4.79 3.94", "C 0.04 1.01 3.64", "H 0.91 0.49 4.06", "H -0.85 0.46 3.94", "H 0.12 0.96 2.55", "C -0.20 2.86 6.08", "H -1.10 2.32 6.41", "H 0.66 2.41 6.58", "H -0.28 3.89 6.42", "Cl -1.71 3.65 3.40"], "nearest_atoms_of_the_slab": ["C 0.00 0.00 0.00", "C 2.46 4.25 0.00", "C 1.23 0.71 0.00", "C 2.46 2.83 0.00", "C 1.23 4.96 0.01", "C -1.23 0.71 0.00", "C 1.23 2.13 0.00", "C 0.00 4.25 0.01", "C 0.00 2.83 0.00", "C -1.23 2.13 0.00", "C 0.00 -1.42 0.01", "C -2.46 4.25 0.00", "C 3.68 4.96 0.01", "C -2.46 2.83 0.00", "C 2.46 0.00 0.01", "C -1.23 4.96 0.01", "C 3.68 2.13 0.01", "C 1.23 6.38 0.01", "C -2.46 0.00 0.01"]}}, "orbital_levels_from_the_vacuum_eV": {"about": "An empty level within 1.2 eV of the vacuum is left out.", "r²SCAN+rVV10": {"free_adsorbate": {"highest_filled": -7.3}}}, "runs_below": "They are those on the slab with its adsorbate, and any that ran out of memory. The references' had like inputs, and are left out with their warnings. The first steps were stopped after six on purpose, which the DFT code can call a failure.", "run_times": ["relaxations with a learned potential, and not DFT (64 atoms): 17 s on one shared H100.", "search for poses with the learned potential PET-MAD-S 1.6.0 and D3 (64 atoms): 956 s on 16 vCPUs (AMD EPYC).", "r²SCAN+rVV10 first steps from several poses in the DFT code, 3 runs (64 atoms): 289 to 519 s each on 8 vCPUs (AMD EPYC).", "r²SCAN+rVV10 relaxation, 4 runs (64 atoms): 36 to 76 s each on 8 vCPUs (AMD EPYC, Intel Xeon).", "r²SCAN+rVV10 single point, 4 runs (64 atoms): 42 to 105 s each on 8 vCPUs (AMD EPYC).", "rev-vdW-DF2 and RPBE single points (64 atoms): 50 s on 8 vCPUs (AMD EPYC)."]}